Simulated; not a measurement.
{"formula": "BaMgCu2", "space_group": "P6_3/mmc", "property": "relaxed structure and formation energy", "method": {"name": "r²SCAN", "program": "dft", "known_error": "On alloys and other crystals with few anions or none in our tests, it missed measured formation enthalpies by 0.05 eV per atom and volumes by 1.5% on average. Its competing phases and elements may have used any of our builds. Put on one zero, their energies agreed within 0.13 meV per atom in nine of ten, but about one magnetic run in fifty ended in another state."}, "notes": ["A learned potential took the relaxation's first steps, and DFT finished it. No distortion of lower symmetry was looked for, except any that an order of spins or orbitals brings, so the crystal may be unstable against one.", "The hull is built from a list of measured and predicted phases of these elements, in the same method. Most of those were relaxed by a learned potential and then loosely by DFT, which in a few left the potential's cell as it was.", "In our tests the cohesive energies of 22 transition metals missed by 0.4 eV per atom on average, and a compound carries its elements' errors in proportion.", "The states at the Fermi level are averaged over about 0.1 eV.", "The formation energy is relative to bcc Ba, hcp Mg and fcc Cu.", "Our list of phases has no other structure of this formula, so none was compared."], "structure": {"cell": {"a": 4.54, "c": 11.163}, "sites": [["Ba", "2c", "1/3", "2/3", 0.25], ["Mg", "2a", 0, 0, 0], ["Cu", "4f", "1/3", "2/3", 0.5299]], "relaxed_in": "r²SCAN", "before_relaxation": {"source": "a calculated one from the Alexandria database", "space_group": "P6_3/mmc", "cell": {"a": 4.571, "c": 11.189}, "sites": [["Ba", "2c", "1/3", "2/3", 0.25], ["Mg", "2a", 0, 0, 0], ["Cu", "4f", "1/3", "2/3", 0.5336]]}}, "values": {"formation_energy_eV_per_atom": -0.033, "energy_above_hull_meV_per_atom": 61, "cohesive_energy_eV_per_atom": 2.92, "band_gap_eV": 0.0, "states_at_fermi_level_per_eV_per_atom": 0.57, "unenhanced_sommerfeld_coefficient_mJ_per_K2_per_mol_of_atoms": 1.34, "density_g_per_cm3": 4.81, "volume_Å3_per_atom": 24.9, "magnetic_order": "none", "dimensions_of_bonding": 3, "is_polar": false, "nearest_neighbours_Å": {"Mg–Cu": 2.64, "Ba–Cu": 3.12}, "neighbours": {"Ba": "8 Cu (2 at 3.12 and 6 at 3.59 Å, the nearest two 180° apart) and 6 Mg at 3.83 Å", "Mg": "6 Cu at 2.64 Å and 6 Ba at 3.83 Å [icosahedron]", "Cu": "3 Mg at 2.64 Å, 3 Cu at 2.70 Å and 4 Ba (1 at 3.12 and 3 at 3.59 Å)"}, "lowest_mixture_of_other_formulas": [{"formula": "MgCu2", "space_group": "Fd-3m", "share_of_atoms": 0.75, "formation_energy_eV_per_atom": -0.126, "structure_is_from": "the Materials Project"}, {"formula": "Ba", "share_of_atoms": 0.25}], "energy_above_that_mixture_meV_per_atom": 61}, "notes_on_the_results": {"notes": ["The relaxed crystal is itself among the listed phases, one from Alexandria.", "No lower state came from starting with parallel spins."]}, "run_times": {"relaxation_and_ground_state": ["The learned potential PET-MAD, first guess at the structure, which DFT may not use (8 atoms): 12 s on 4 vCPUs (AMD EPYC).", "r²SCAN single point, 5 runs (8 atoms): from 8 s (256 k-points, light settings) to 25 s (256 k-points, spin-polarised, light settings) on 4 vCPUs, summing to 76 s.", "r²SCAN relaxation (8 atoms, 256 k-points, 5 steps): 20 s on 4 vCPUs (AMD EPYC).", "r²SCAN single point with band energies (8 atoms, 324 k-points, bands at 120 k-points): 10 s on 16 vCPUs (AMD EPYC).", "Together these used 9.9 vCPU-minutes."]}}